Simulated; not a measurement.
{"formula": "C15H15MnN4O5", "space_group": "P-1", "property": "orbital make-up of the electronic states", "method": {"name": "r²SCAN+rVV10, with Löwdin's projections of the states", "program": "our DFT code", "known_error": "In our tests on 61 crystals, our DFT code and VASP agreed within 0.05 eV on a centre and 1 point on a share nine times in ten, but another choice of orbitals often changes a share by 10 to 60% of itself, and typically moves a centre by 0.1 eV, or by 0.3 for an early metal's d and 0.7 for a metal's p."}, "notes": ["Our DFT code projects the states on free atoms' orbitals, made orthogonal by Löwdin's method, and our own script averages over energy, so counts and shares are approximate.", "A shell's centre is the mean energy of the middle 80% of its filled states, over all its element's atoms, and its marks are the means around their 10% and 90% points. Its count includes its share of the bonds, so a formally empty shell has one too.", "Energies are from the valence-band top, and states are counted down to −12 eV. A shell may have gaps between its marks, so its centre is a mean and needn't be a level. Weight in a distant band can pull a mark far out, and the centre too.", "The shares of the highest filled and the lowest empty state are means over any states that are degenerate with them. Those within 0.3 eV can differ, since a flatter band nearby can outweigh that state.", "The rest of the states lies in shells that aren't named, such as most elements' outer s, or in no orbital, as between the atoms. Most metals' empty p shells aren't projected on, so their neighbours' counts and shares take in part of that weight.", "The remaining notes are on the crystal's structure and ground state.", "In a crystal of molecules, the gap in r²SCAN+rVV10 was typically 35 to 45% narrower than by G₀W₀ in our tests."], "caution": "Some of these results are doubtful; see the notes after them.", "values": {"filled_shells": {"Mn 3d": {"electrons_per_atom": 5.8, "centre_eV": -1.47, "lower_mark_eV": -6.0, "upper_mark_eV": 0.0}, "C 2p": {"electrons_per_atom": 2.6, "centre_eV": -5.25, "lower_mark_eV": -8.6, "upper_mark_eV": -1.7}, "O 2p": {"electrons_per_atom": 4.5, "centre_eV": -4.99, "lower_mark_eV": -8.3, "upper_mark_eV": -1.0}, "N 2p": {"electrons_per_atom": 3.2, "centre_eV": -5.44, "lower_mark_eV": -10.2, "upper_mark_eV": -1.1}, "H 1s": {"electrons_per_atom": 0.6, "centre_eV": -5.28, "lower_mark_eV": -8.4, "upper_mark_eV": -3.4}}, "shares_within_0.3_eV_of_the_valence_band_top_percent": {"Mn 3d": 56, "C 2p": 18, "O 2p": 17, "N 2p": 6, "H 1s": 1, "the rest": 1}, "shares_within_0.3_eV_of_the_conduction_band_bottom_percent": {"C 2p": 37, "Mn 3d": 27, "O 2p": 14, "N 2p": 8, "H 1s": 3, "the rest": 11}, "shares_of_the_highest_filled_state_percent": {"Mn 3d": 54, "C 2p": 21, "O 2p": 14, "N 2p": 8, "H 1s": 1, "the rest": 1}, "shares_of_the_lowest_empty_state_percent": {"C 2p": 36, "Mn 3d": 27, "O 2p": 13, "N 2p": 9, "H 1s": 4, "the rest": 12}}, "structure": {"cell": {"a": 8.017, "b": 10.202, "c": 10.596, "alpha": 103.88, "beta": 111.47, "gamma": 92.39}, "sites": [["Mn", "2i", 0.2116, 0.1582, 0.2842], ["C", "2i", 0.0226, 0.3866, 0.1692], ["C", "2i", 0.0423, 0.6759, 0.3527], ["C", "2i", 0.1392, 0.5668, 0.4048], ["C", "2i", 0.1475, 0.3315, 0.0918], ["C", "2i", 0.1868, 0.1059, 0.4243], ["C", "2i", 0.1866, 0.9838, 0.1889], ["C", "2i", 0.2122, 0.9142, 0.8337], ["C", "2i", 0.2132, 0.0524, 0.8115], ["C", "2i", 0.2543, 0.5645, 0.5382], ["C", "2i", 0.2966, 0.7269, 0.8991], ["C", "2i", 0.3106, 0.4353, 0.5247], ["C", "2i", 0.3627, 0.8497, 0.8897], ["C", "2i", 0.3922, 0.62, 0.9555], ["C", "2i", 0.44, 0.3846, 0.6378], ["C", "2i", 0.4474, 0.148, 0.3605], ["O", "2i", 0.1593, 0.3851, 0.0023], ["O", "2i", 0.172, 0.0747, 0.5176], ["O", "2i", 0.1794, 0.8692, 0.1383], ["O", "2i", 0.2315, 0.2353, 0.1295], ["O", "2i", 0.4053, 0.8715, 0.5886], ["N", "2i", 0.0603, 0.8337, 0.8078], ["N", "2i", 0.114, 0.7207, 0.8488], ["N", "2i", 0.1309, 0.4427, 0.3183], ["N", "2i", 0.233, 0.3607, 0.3899], ["H", "2i", 0.0429, 0.5335, 0.8739], ["H", "2i", 0.0692, 0.7656, 0.4408], ["H", "2i", 0.085, 0.7045, 0.2749], ["H", "2i", 0.1039, 0.3566, 0.6988], ["H", "2i", 0.0986, 0.0576, 0.7189], ["H", "2i", 0.2098, 0.1277, 0.9031], ["H", "2i", 0.2958, 0.6472, 0.6334], ["H", "2i", 0.3367, 0.0808, 0.7978], ["H", "2i", 0.3387, 0.5185, 0.8823], ["H", "2i", 0.3712, 0.3157, 0.6739], ["H", "2i", 0.3763, 0.6156, 0.0526], ["H", "2i", 0.5032, 0.8865, 0.9182], ["H", "2i", 0.4651, 0.6706, 0.3984], ["H", "2i", 0.4641, 0.3586, 0.023], ["H", "2i", 0.5172, 0.4709, 0.7279]], "relaxed_in": "r²SCAN+rVV10", "starting_structure": "a measured one from the Crystallography Open Database"}, "ground_state": {"method": "r²SCAN+rVV10", "program": "our DFT code", "energy_above_hull_meV_per_atom": 241, "magnetic_order": "none"}, "notes_on_the_results": {"notes": ["What a shell has below the lowest energy that is counted, as in the 2s bands of N, O and F, is left out, so its count can be short. That limit may run through a band here, so the marks and centres of N 2p may depend on it."]}, "run_times": {"this_property": ["Our DFT code, r²SCAN+rVV10 single point with density of states (80 atoms, 36 k-points, 288-point k-mesh for the density of states): 3.9 min on 16 vCPUs (AMD EPYC)."]}}